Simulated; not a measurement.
{"formula": "MoTeO6", "space_group": "R-3", "property": "Seebeck coefficient against doping and temperature", "of": {"carriers": "electrons"}, "method": {"name": "Boltzmann equation at a constant relaxation time, on r²SCAN's bands with spin–orbit coupling", "program": "The DFT code and BoltzTraP2 26.3.1", "known_error": "In our only tests with gaps over 1 eV in r²SCAN, on three oxides and TiCoSb, whose gaps reach 2.2 eV, it fell short of all 14 measured coefficients, typically by a third."}, "notes": ["BoltzTraP2 interpolated the bands from 388 k-points that symmetry leaves distinct, and misses further points near the edges by about 1 meV.", "Each mass is that of one parabolic band with as many electrons and the same conductivity or Seebeck coefficient.", "The values without an axis are for grains of all orientations side by side.", "While one sign of carrier conducts, the coefficient depends on how the relaxation time changes with energy, and not on its length. The second set of values has scattering in proportion to the density of states, which in doped crystals missed measurements by more, nearly always falling short, and sometimes had the wrong sign.", "The highest power factor is sought among the dopings of 10¹⁷ to 10²¹ per cm³ that give the coefficient the carriers' own sign, and leave the Fermi level within 0.5 eV of the gap.", "Doping only moves the Fermi level in the static crystal's bands, which is crude at 10²¹ per cm³. Phonon drag and polarons are left out, and whether the crystal can be so doped or so heated isn't calculated.", "The remaining notes are on the crystal's structure and ground state.", "The gap in r²SCAN is typically 20 to 30% too narrow, by our tests."], "structure": {"cell": {"a": 5.05, "c": 13.12}, "sites": [["Mo", "3a", 0, 0, 0], ["Te", "3b", 0, 0, 0.5], ["O", "18f", -0.0002, 0.3927, 0.2506]], "relaxed_in": "r²SCAN", "starting_structure": "a calculated one from the Alexandria database"}, "values": {"net_doping_per_cm3": [1e+18, 1e+19, 1e+20, 1e+21], "seebeck_coefficient_microvolt_per_K": {"300 K": [-554, -357, -172, -52], "600 K": [-649, -451, -258, -101], "900 K": [-707, -509, -314, -140]}, "seebeck_coefficient_with_scattering_by_density_of_states_microvolt_per_K": {"300 K": [-500, -304, -127, -15], "600 K": [-588, -391, -199, -40], "900 K": [-639, -441, -246, -71]}, "seebeck_coefficient_by_axis_microvolt_per_K": {"a": {"300 K": [-555, -358, -173, -54], "600 K": [-651, -453, -260, -106], "900 K": [-712, -514, -319, -146]}, "c": {"300 K": [-552, -355, -170, -48], "600 K": [-643, -446, -252, -92], "900 K": [-697, -499, -303, -126]}}, "conductivity_over_relaxation_time_1e18_per_ohm_m_s": {"300 K": [0.036, 0.36, 3.5, 30], "600 K": [0.033, 0.33, 3.2, 27], "900 K": [0.029, 0.29, 2.8, 25]}, "conductivity_over_relaxation_time_by_axis_1e18_per_ohm_m_s": {"a": {"300 K": [0.036, 0.36, 3.5, 30], "600 K": [0.033, 0.33, 3.3, 29], "900 K": [0.03, 0.3, 2.9, 26]}, "c": {"300 K": [0.036, 0.36, 3.5, 28], "600 K": [0.032, 0.32, 3.1, 25], "900 K": [0.027, 0.27, 2.7, 22]}}, "fermi_level_above_the_conduction_band_bottom_eV": {"300 K": [-0.1, -0.04, 0.03, 0.2], "600 K": [-0.26, -0.14, -0.01, 0.18], "900 K": [-0.45, -0.27, -0.08, 0.15]}, "conductivity_mass_in_electron_masses": {"300 K": [0.79, 0.79, 0.8, 0.95], "600 K": [0.86, 0.86, 0.88, 1.0], "900 K": [0.97, 0.97, 0.99, 1.1]}, "seebeck_mass_in_electron_masses": {"300 K": [1.6, 1.6, 1.6, 1.8], "600 K": [1.7, 1.7, 1.7, 1.8], "900 K": [1.7, 1.7, 1.8, 1.9]}, "highest_power_factor_over_relaxation_time_1e10_W_per_m_K2_s": {"300 K": 11, "600 K": 29, "900 K": 49}, "doping_at_that_power_factor_per_cm3": {"300 K": 2e+20, "600 K": 5e+20, "900 K": 9e+20}, "seebeck_coefficient_at_that_power_factor_microvolt_per_K": {"300 K": -135, "600 K": -135, "900 K": -150}, "gap_of_these_bands_eV": 1.99}, "ground_state": {"method": "r²SCAN", "program": "dft", "energy_above_hull_meV_per_atom": 56, "magnetic_order": "none"}, "notes_on_the_results": {"notes": ["The bands have a gap of 1.99 eV, against a gap of 1.99 eV without spin–orbit coupling.", "Within 0.3 eV of their bottom, the conduction bands have minima at the zone-boundary point k = (0, 0.5, 1) (3 valleys). Here k is in the reciprocal axes of the conventional cell. Valleys with a barrier of under 15 meV between them count as one."]}, "run_times": {"this_property": ["r²SCAN+SOC single point with band energies, 3 runs (8 atoms, 98 k-points): from 4 s (bands at 60 k-points) to 34 s (bands at 294 k-points) on 16 vCPUs, summing to 50 s.", "BoltzTraP2, band interpolation and Boltzmann transport (8 atoms, 11 bands, 388 irreducible k-points): 16 s on 4 vCPUs (AMD EPYC).", "BoltzTraP2, band interpolation and search for valleys (8 atoms, 11 bands, 388 irreducible k-points): 6 s on 4 vCPUs (AMD EPYC).", "Together these used 15 vCPU-minutes."]}}